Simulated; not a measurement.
{"formula": "Hf2Ru5GaSi2", "space_group": "P4/mbm", "property": "Bader charges", "method": {"name": "r²SCAN, with Bader's analysis of the density", "program": "our DFT code", "known_error": "In our tests on over 100 crystals, our DFT code's and VASP's mean charges of an element differed by 0.01 e in the median, and by about 0.3 e at most, in perchlorates, where our DFT code's match a calculation with all the electrons."}, "notes": ["Sites are numbered by element in the order of the structure's list, and are given only where an element's atoms differ by 0.05 e or more.", "A Bader charge is not an oxidation state: in a salt it's usually smaller, and in an alloy it also counts how the atoms share the space.", "Our own script averages the atoms' charges, and gives any maximum of the density on a bond between two like atoms of a non-metal or metalloid to those atoms.", "Electrons between the atoms, as in an electride, count as an atom's unless the density has a maximum there.", "The values leave out spin–orbit coupling."], "values": {"mean_charges_e": {"Hf": 1.75, "Ru": -1.07, "Ga": 0.36, "Si": 0.74}, "charges_of_unlike_sites_e": {"Ru1": -1.24, "Ru2": -1.02}, "mean_basin_volumes_Å3": {"Hf": 13.0, "Ru": 18.2, "Ga": 12.5, "Si": 9.3}}, "structure": {"cell": {"a": 9.656, "c": 3.177}, "sites": [["Hf", "4g", 0.1735, 0.6735, 0], ["Ru", "2c", 0, 0.5, 0.5], ["Ru", "8j", 0.0675, 0.2064, 0.5], ["Ga", "2a", 0, 0, 0], ["Si", "4g", 0.3718, 0.8718, 0]], "relaxed_in": "r²SCAN", "starting_structure": "a calculated one from the Alexandria database"}, "ground_state": {"method": "r²SCAN", "program": "our DFT code", "energy_above_hull_meV_per_atom": 0, "magnetic_order": "none"}, "run_times": {"this_property": ["Our DFT code, r²SCAN single point with Bader charges (20 atoms, 288 k-points): 30 s on 16 vCPUs (AMD EPYC)."]}}